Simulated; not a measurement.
{"material": "amorphous Zr₀.₈Sc₀.₂O₁.₉ on 4H-SiC", "family": "amorphous insulators on GaN and silicon carbide", "design": {"channel": "4H-SiC", "host": "Zr", "guest": "Sc", "share": 0.2, "nitrogen": 0}, "what": "one periodic stack of amorphous Zr₀.₈Sc₀.₂O₁.₉ and 4H-SiC(0001), with two interfaces", "formula": "Sc6Zr24C120H24O69Si120", "method": "Quenched from the melt with the learned potential PET-MAD, and partly relaxed in r²SCAN with the channel's inner planes held. The barriers use this stack's line-up, HSE06 edges for the channel, and dielectric-dependent PBE0 edges for the vibrating glass. The channel is two mirrored halves, whose backs are capped with hydrogen and face each other across a gap.", "check_against_measurements": {"summary": "Barriers for holes were compared with 18 photoemission values from three groups, mostly of simple oxides on GaN. A change of insulator within one group's values was 0.63 eV off, against 1.03 eV for predicting no change, but among the metal oxides alone it was hardly better than predicting no change. Barriers for electrons failed the same check (1.6 eV off, no better than no change), and oxynitrides, the interface's own dipole and the other properties are unchecked.", "properties": {"barrier for holes": {"bar": "missed, with an error in a change of 0.63 eV, where 0.5 was allowed and predicting no change gives 1.03", "least_change_taken_as_resolved": "0.65 eV"}}, "failed": {"barrier for electrons": "an error in a change of 1.63 eV, against a bar of 0.50 and 1.60 for predicting no change"}}, "known_limit": "Against 12 measured cases on GaN and SiC, ten of this method's conduction edges were within about 0.8 eV, as often high as low. MgO's was about 3 eV too low, and that of an oxide of Al and Ti 1.5 eV too high. So a change in the barrier for electrons between insulators was no better than predicting none.", "caveats": ["By our own rule, a cell is partly crystallised if its cations' strongest Bragg peak is over half a perfect crystal's. Glassy ones have 0.15 to 0.4 of it, and some lie between.", "The hybrid's gaps of these glasses can miss those of real films by about 2 eV either way. Silica's is 9.9 eV against a measured 8.9 (Afanas'ev and Stesmans, 2000), and MgO's barriers on GaN are 2.3 eV for holes and 0.1 for electrons, against a measured 1.2 and 2.8 (Supardan and colleagues, 2019)."], "quench_ps": 13.8, "partly_crystallised": false, "strongest_bragg_peak_of_the_cations": 0.296, "barriers_ev": {"electrons": 0.318, "holes": 2.271}, "r2scan_gap_at_one_k_point_ev": 2.687, "largest_force_left_ev_angstrom": 0.061, "structure_from_learned_potential": {"lattice_angstrom": [[9.228, 5.328, 0.0], [-9.228, 5.328, 0.0], [0.0, 0.0, 43.937]], "sites_fractional": [["Si", 0.0059, 0.5031, 0.6245], ["Si", 0.1717, 0.8386, 0.6248], ["Si", 0.0041, 0.0023, 0.6235], ["Si", 0.17, 0.3357, 0.6244], ["Si", 0.3384, 0.6704, 0.623], ["Si", 0.339, 0.168, 0.6246], ["Si", 0.5039, 0.5006, 0.6244], ["Si", 0.6718, 0.8358, 0.6236], ["Si", 0.5035, 0.0015, 0.6234], ["Si", 0.6731, 0.3371, 0.6248], ["Si", 0.8363, 0.6669, 0.6225], ["Si", 0.8371, 0.1692, 0.6249], ["C", 0.1699, 0.67, 0.6101], ["C", 0.3376, 0.0022, 0.6094], ["C", 0.171, 0.1692, 0.6103], ["C", 0.3365, 0.501, 0.6099], ["C", 0.5052, 0.8356, 0.6093], ["C", 0.5049, 0.3348, 0.6103], ["C", 0.6689, 0.6681, 0.6095], ["C", 0.8376, 0.0036, 0.6098], ["C", 0.6711, 0.1693, 0.6102], ["C", 0.8388, 0.5016, 0.6096], ["C", 0.0034, 0.8358, 0.6095], ["C", 0.0028, 0.3349, 0.6101], ["Si", 0.1668, 0.6673, 0.5668], ["Si", 0.334, 0.0003, 0.5666], ["Si", 0.1674, 0.1672, 0.5668], ["Si", 0.3337, 0.4998, 0.5667], ["Si", 0.5009, 0.8337, 0.5664], ["Si", 0.5008, 0.3333, 0.5669], ["Si", 0.6666, 0.6668, 0.5665], ["Si", 0.834, 0.0008, 0.5666], ["Si", 0.6675, 0.1673, 0.5668], ["Si", 0.8343, 0.5, 0.5665], ["Si", 0.0008, 0.8339, 0.5665], ["Si", 0.0001, 0.3334, 0.5668], ["C", 0.1667, 0.5, 0.5522], ["C", 0.3333, 0.8333, 0.5522], ["C", 0.1667, 1.0, 0.5522], ["C", 0.3333, 0.3333, 0.5522], ["C", 0.5, 0.6667, 0.5522], ["C", 0.5, 0.1667, 0.5522], ["C", 0.6667, 0.5, 0.5522], ["C", 0.8333, 0.8333, 0.5522], ["C", 0.6667, 1.0, 0.5522], ["C", 0.8333, 0.3333, 0.5522], ["C", 0.0, 0.6667, 0.5522], ["C", 0.0, 0.1667, 0.5522], ["Si", 0.1667, 0.5, 0.5091], ["Si", 0.3333, 0.8333, 0.5091], ["Si", 0.1667, 1.0, 0.5091], ["Si", 0.3333, 0.3333, 0.5091], ["Si", 0.5, 0.6667, 0.5091], ["Si", 0.5, 0.1667, 0.5091], ["Si", 0.6667, 0.5, 0.5091], ["Si", 0.8333, 0.8333, 0.5091], ["Si", 0.6667, 1.0, 0.5091], ["Si", 0.8333, 0.3333, 0.5091], ["Si", 0.0, 0.6667, 0.5091], ["Si", 0.0, 0.1667, 0.5091], ["C", 0.1667, 0.6667, 0.4947], ["C", 0.3333, 0.0, 0.4947], ["C", 0.1667, 0.1667, 0.4947], ["C", 0.3333, 0.5, 0.4947], ["C", 0.5, 0.8333, 0.4947], ["C", 0.5, 0.3333, 0.4947], ["C", 0.6667, 0.6667, 0.4947], ["C", 0.8333, 0.0, 0.4947], ["C", 0.6667, 0.1667, 0.4947], ["C", 0.8333, 0.5, 0.4947], ["C", 0.0, 0.8333, 0.4947], ["C", 0.0, 0.3333, 0.4947], ["Si", 0.1667, 0.6667, 0.4518], ["Si", 0.3333, 0.0, 0.4518], ["Si", 0.1667, 0.1667, 0.4518], ["Si", 0.3333, 0.5, 0.4518], ["Si", 0.5, 0.8333, 0.4518], ["Si", 0.5, 0.3333, 0.4518], ["Si", 0.6667, 0.6667, 0.4518], ["Si", 0.8333, 0.0, 0.4518], ["Si", 0.6667, 0.1667, 0.4518], ["Si", 0.8333, 0.5, 0.4518], ["Si", 0.0, 0.8333, 0.4518], ["Si", 0.0, 0.3333, 0.4518], ["C", 1.0, 0.5, 0.4376], ["C", 0.1667, 0.8333, 0.4376], ["C", 0.0, 0.0, 0.4376], ["C", 0.1667, 0.3333, 0.4376], ["C", 0.3333, 0.6667, 0.4376], ["C", 0.3333, 0.1667, 0.4376], ["C", 0.5, 0.5, 0.4376], ["C", 0.6667, 0.8333, 0.4376], ["C", 0.5, 1.0, 0.4376], ["C", 0.6667, 0.3333, 0.4376], ["C", 0.8333, 0.6667, 0.4376], ["C", 0.8333, 0.1667, 0.4376], ["Si", 1.0, 0.5, 0.3945], ["Si", 0.1667, 0.8333, 0.3945], ["Si", 0.0, 0.0, 0.3945], ["Si", 0.1667, 0.3333, 0.3945], ["Si", 0.3333, 0.6667, 0.3945], ["Si", 0.3333, 0.1667, 0.3945], ["Si", 0.5, 0.5, 0.3945], ["Si", 0.6667, 0.8333, 0.3945], ["Si", 0.5, 1.0, 0.3945], ["Si", 0.6667, 0.3333, 0.3945], ["Si", 0.8333, 0.6667, 0.3945], ["Si", 0.8333, 0.1667, 0.3945], ["C", 0.1667, 0.6667, 0.3801], ["C", 0.3333, 0.0, 0.3801], ["C", 0.1667, 0.1667, 0.3801], ["C", 0.3333, 0.5, 0.3801], ["C", 0.5, 0.8333, 0.3801], ["C", 0.5, 0.3333, 0.3801], ["C", 0.6667, 0.6667, 0.3801], ["C", 0.8333, 0.0, 0.3801], ["C", 0.6667, 0.1667, 0.3801], ["C", 0.8333, 0.5, 0.3801], ["C", 0.0, 0.8333, 0.3801], ["C", 0.0, 0.3333, 0.3801], ["H", 0.1667, 0.6667, 0.3558], ["H", 0.3333, 0.0, 0.3558], ["H", 0.1667, 0.1667, 0.3558], ["H", 0.3333, 0.5, 0.3558], ["H", 0.5, 0.8333, 0.3558], ["H", 0.5, 0.3333, 0.3558], ["H", 0.6667, 0.6667, 0.3558], ["H", 0.8333, 0.0, 0.3558], ["H", 0.6667, 0.1667, 0.3558], ["H", 0.8333, 0.5, 0.3558], ["H", 0.0, 0.8333, 0.3558], ["H", 0.0, 0.3333, 0.3558], ["Si", 0.9967, 0.5035, 0.0013], ["Si", 0.1594, 0.839, 0.9999], ["Si", 0.9964, 0.0064, 0.002], ["Si", 0.1639, 0.3377, 0.9993], ["Si", 0.3271, 0.6708, 0.9992], ["Si", 0.3313, 0.1694, 0.9974], ["Si", 0.4997, 0.5067, 0.9974], ["Si", 0.6652, 0.8369, 0.0008], ["Si", 0.4938, 0.9984, 0.0007], ["Si", 0.6605, 0.3344, 1.0], ["Si", 0.8301, 0.6684, 0.9993], ["Si", 0.8286, 0.1694, 0.0001], ["C", 0.1625, 0.6718, 0.0143], ["C", 0.329, 0.0025, 0.0137], ["C", 0.1675, 0.1721, 0.0137], ["C", 0.3318, 0.5049, 0.0129], ["C", 0.496, 0.8332, 0.0143], ["C", 0.4957, 0.3369, 0.0129], ["C", 0.6656, 0.6697, 0.0139], ["C", 0.8292, 0.004, 0.0153], ["C", 0.6607, 0.1677, 0.0141], ["C", 0.8288, 0.5011, 0.014], ["C", 0.9943, 0.8356, 0.0144], ["C", 0.9968, 0.3358, 0.0142], ["Si", 0.1663, 0.6678, 0.0573], ["Si", 0.3326, 0.0007, 0.057], ["Si", 0.1677, 0.1682, 0.0569], ["Si", 0.3335, 0.501, 0.0565], ["Si", 0.4991, 0.8328, 0.0573], ["Si", 0.4988, 0.3339, 0.0565], ["Si", 0.6665, 0.6669, 0.057], ["Si", 0.8325, 0.0006, 0.0577], ["Si", 0.6656, 0.1669, 0.0572], ["Si", 0.8323, 0.5001, 0.0573], ["Si", 0.9989, 0.8333, 0.0574], ["Si", 0.9996, 0.3335, 0.0572], ["C", 0.1667, 0.5, 0.0715], ["C", 0.3333, 0.8333, 0.0715], ["C", 0.1667, 1.0, 0.0715], ["C", 0.3333, 0.3333, 0.0715], ["C", 0.5, 0.6667, 0.0715], ["C", 0.5, 0.1667, 0.0715], ["C", 0.6667, 0.5, 0.0715], ["C", 0.8333, 0.8333, 0.0715], ["C", 0.6667, 1.0, 0.0715], ["C", 0.8333, 0.3333, 0.0715], ["C", 0.0, 0.6667, 0.0715], ["C", 0.0, 0.1667, 0.0715], ["Si", 0.1667, 0.5, 0.1146], ["Si", 0.3333, 0.8333, 0.1146], ["Si", 0.1667, 1.0, 0.1146], ["Si", 0.3333, 0.3333, 0.1146], ["Si", 0.5, 0.6667, 0.1146], ["Si", 0.5, 0.1667, 0.1146], ["Si", 0.6667, 0.5, 0.1146], ["Si", 0.8333, 0.8333, 0.1146], ["Si", 0.6667, 1.0, 0.1146], ["Si", 0.8333, 0.3333, 0.1146], ["Si", 0.0, 0.6667, 0.1146], ["Si", 0.0, 0.1667, 0.1146], ["C", 0.1667, 0.6667, 0.129], ["C", 0.3333, 0.0, 0.129], ["C", 0.1667, 0.1667, 0.129], ["C", 0.3333, 0.5, 0.129], ["C", 0.5, 0.8333, 0.129], ["C", 0.5, 0.3333, 0.129], ["C", 0.6667, 0.6667, 0.129], ["C", 0.8333, 0.0, 0.129], ["C", 0.6667, 0.1667, 0.129], ["C", 0.8333, 0.5, 0.129], ["C", 0.0, 0.8333, 0.129], ["C", 0.0, 0.3333, 0.129], ["Si", 0.1667, 0.6667, 0.1719], ["Si", 0.3333, 0.0, 0.1719], ["Si", 0.1667, 0.1667, 0.1719], ["Si", 0.3333, 0.5, 0.1719], ["Si", 0.5, 0.8333, 0.1719], ["Si", 0.5, 0.3333, 0.1719], ["Si", 0.6667, 0.6667, 0.1719], ["Si", 0.8333, 0.0, 0.1719], ["Si", 0.6667, 0.1667, 0.1719], ["Si", 0.8333, 0.5, 0.1719], ["Si", 0.0, 0.8333, 0.1719], ["Si", 0.0, 0.3333, 0.1719], ["C", 1.0, 0.5, 0.1861], ["C", 0.1667, 0.8333, 0.1861], ["C", 0.0, 0.0, 0.1861], ["C", 0.1667, 0.3333, 0.1861], ["C", 0.3333, 0.6667, 0.1861], ["C", 0.3333, 0.1667, 0.1861], ["C", 0.5, 0.5, 0.1861], ["C", 0.6667, 0.8333, 0.1861], ["C", 0.5, 1.0, 0.1861], ["C", 0.6667, 0.3333, 0.1861], ["C", 0.8333, 0.6667, 0.1861], ["C", 0.8333, 0.1667, 0.1861], ["Si", 1.0, 0.5, 0.2292], ["Si", 0.1667, 0.8333, 0.2292], ["Si", 0.0, 0.0, 0.2292], ["Si", 0.1667, 0.3333, 0.2292], ["Si", 0.3333, 0.6667, 0.2292], ["Si", 0.3333, 0.1667, 0.2292], ["Si", 0.5, 0.5, 0.2292], ["Si", 0.6667, 0.8333, 0.2292], ["Si", 0.5, 1.0, 0.2292], ["Si", 0.6667, 0.3333, 0.2292], ["Si", 0.8333, 0.6667, 0.2292], ["Si", 0.8333, 0.1667, 0.2292], ["C", 0.1667, 0.6667, 0.2436], ["C", 0.3333, 0.0, 0.2436], ["C", 0.1667, 0.1667, 0.2436], ["C", 0.3333, 0.5, 0.2436], ["C", 0.5, 0.8333, 0.2436], ["C", 0.5, 0.3333, 0.2436], ["C", 0.6667, 0.6667, 0.2436], ["C", 0.8333, 0.0, 0.2436], ["C", 0.6667, 0.1667, 0.2436], ["C", 0.8333, 0.5, 0.2436], ["C", 0.0, 0.8333, 0.2436], ["C", 0.0, 0.3333, 0.2436], ["H", 0.1667, 0.6667, 0.2679], ["H", 0.3333, 0.0, 0.2679], ["H", 0.1667, 0.1667, 0.2679], ["H", 0.3333, 0.5, 0.2679], ["H", 0.5, 0.8333, 0.2679], ["H", 0.5, 0.3333, 0.2679], ["H", 0.6667, 0.6667, 0.2679], ["H", 0.8333, 0.0, 0.2679], ["H", 0.6667, 0.1667, 0.2679], ["H", 0.8333, 0.5, 0.2679], ["H", 0.0, 0.8333, 0.2679], ["H", 0.0, 0.3333, 0.2679], ["Zr", 0.9946, 0.6967, 0.748], ["Zr", 0.2123, 0.528, 0.6905], ["O", 0.1325, 0.8664, 0.9007], ["O", 0.3412, 0.4862, 0.7153], ["O", 0.3376, 0.6688, 0.66], ["Zr", 0.7105, 0.8483, 0.7519], ["O", 0.3771, 0.4948, 0.8455], ["O", 0.6898, 0.312, 0.9045], ["O", 0.1642, 0.1315, 0.7131], ["O", 0.7731, 0.38, 0.8489], ["Zr", 0.8427, 0.2757, 0.8749], ["Zr", 0.2353, 0.0126, 0.6943], ["O", 0.2703, 0.4603, 0.9006], ["O", 0.8321, 0.9819, 0.7141], ["O", 0.2543, 0.651, 0.8381], ["Zr", 0.5187, 0.486, 0.706], ["O", 0.8423, 0.8707, 0.9104], ["Zr", 0.6013, 0.0061, 0.8061], ["O", 0.0011, 0.0014, 0.6617], ["O", 0.6913, 0.6846, 0.7187], ["O", 0.9697, 0.4343, 0.9081], ["O", 0.1627, 0.3386, 0.6622], ["O", 0.8293, 0.6606, 0.9612], ["Zr", 0.6442, 0.9858, 0.6906], ["O", 0.8995, 0.9332, 0.8473], ["Zr", 0.2979, 0.8639, 0.9306], ["O", 0.2556, 0.6931, 0.905], ["O", 0.1589, 0.3542, 0.9623], ["O", 0.1928, 0.6491, 0.7268], ["O", 0.8328, 0.6674, 0.6596], ["O", 0.6602, 0.3369, 0.9618], ["Zr", 0.6513, 0.4472, 0.8685], ["O", 0.9968, 0.0181, 0.9655], ["Zr", 0.3801, 0.6578, 0.8755], ["O", 0.0254, 0.3483, 0.7147], ["Sc", 0.5605, 0.1832, 0.7457], ["O", 0.0266, 0.5742, 0.7838], ["O", 0.2719, 0.5311, 0.7758], ["O", 0.6886, 0.8489, 0.6615], ["O", 0.5493, 0.811, 0.8428], ["O", 0.0248, 0.8312, 0.7122], ["Zr", 0.8403, 0.3629, 0.6928], ["O", 0.8138, 0.1632, 0.9632], ["O", 0.4868, 0.9817, 0.9632], ["O", 0.6823, 0.6082, 0.8408], ["O", 0.0342, 0.284, 0.8585], ["Sc", 0.4823, 0.2249, 0.925], ["O", 0.6684, 0.8442, 0.9632], ["Zr", 0.3675, 0.8255, 0.7464], ["O", 0.1779, 0.8553, 0.6615], ["O", 0.5232, 0.8153, 0.7189], ["O", 0.8382, 0.1684, 0.6635], ["O", 0.8645, 0.7519, 0.7696], ["Zr", 0.8243, 0.4768, 0.9337], ["Sc", 0.667, 0.6881, 0.9339], ["Zr", 0.4123, 0.6282, 0.8085], ["O", 0.0035, 0.7748, 0.8283], ["O", 0.5979, 0.696, 0.7853], ["O", 0.398, 0.816, 0.7933], ["O", 0.6185, 0.9755, 0.7618], ["Zr", 0.1815, 0.7593, 0.8122], ["Sc", 0.6676, 0.0099, 0.9389], ["O", 0.3384, 0.1647, 0.96], ["O", 0.3385, 0.1607, 0.6617], ["O", 0.4427, 0.3149, 0.8847], ["O", 0.39, 0.0041, 0.7245], ["Zr", 0.1584, 0.4976, 0.9338], ["O", 0.6956, 0.3488, 0.6618], ["Sc", 0.0287, 0.1715, 0.6933], ["Sc", 0.7269, 0.9075, 0.8743], ["O", 0.819, 0.958, 0.793], ["O", 0.5612, 0.1516, 0.7914], ["Zr", 0.1208, 0.9537, 0.8575], ["O", 0.3043, 0.6761, 0.9615], ["O", 0.5607, 0.7575, 0.9027], ["O", 0.7697, 0.1088, 0.8379], ["O", 0.7393, 0.5731, 0.9059], ["Zr", 0.0714, 0.4403, 0.7604], ["Zr", 0.8531, 0.816, 0.6884], ["O", 0.5351, 0.3363, 0.7286], ["O", 0.1921, 0.8388, 0.7679], ["Zr", 0.037, 0.9557, 0.9271], ["O", 0.9973, 0.2664, 0.7857], ["O", 0.5089, 0.4975, 0.6614], ["O", 0.4417, 0.0366, 0.9098], ["O", 0.5133, 0.9969, 0.6606], ["O", 0.885, 0.4958, 0.7282], ["O", 0.1376, 0.1118, 0.8951], ["O", 0.5169, 0.5265, 0.9605], ["Zr", 0.8123, 0.7681, 0.8136], ["Zr", 0.2435, 0.3024, 0.87], ["O", 0.0137, 0.4964, 0.6626], ["O", 0.7504, 0.0796, 0.8974], ["O", 0.1501, 0.8514, 0.9621], ["O", 0.9964, 0.5095, 0.9635], ["O", 0.2775, 0.9407, 0.8382], ["Zr", 0.9681, 0.1399, 0.8211], ["O", 0.1658, 0.1503, 0.8344], ["O", 0.7003, 0.1758, 0.7148]]}, "structure_after_r2scan": {"lattice_angstrom": [[9.228, 5.328, 0.0], [-9.228, 5.328, 0.0], [0.0, 0.0, 43.937]], "sites_fractional": [["Si", 0.0051, 0.4992, 0.6246], ["Si", 0.1709, 0.835, 0.6243], ["Si", 0.0026, 0.9982, 0.6232], ["Si", 0.1688, 0.3314, 0.6242], ["Si", 0.3366, 0.6661, 0.6232], ["Si", 0.3383, 0.1646, 0.6246], ["Si", 0.5032, 0.4975, 0.6239], ["Si", 0.671, 0.832, 0.6233], ["Si", 0.5026, 0.9979, 0.6235], ["Si", 0.6721, 0.3338, 0.6247], ["Si", 0.8355, 0.6633, 0.622], ["Si", 0.836, 0.1653, 0.6247], ["C", 0.169, 0.6667, 0.6101], ["C", 0.3372, 0.9993, 0.6093], ["C", 0.1703, 0.1656, 0.6103], ["C", 0.3355, 0.4978, 0.6098], ["C", 0.5037, 0.8319, 0.6095], ["C", 0.504, 0.3316, 0.6102], ["C", 0.6684, 0.665, 0.6092], ["C", 0.8366, 0.0003, 0.6096], ["C", 0.67, 0.1662, 0.6102], ["C", 0.8381, 0.4983, 0.6095], ["C", 0.0026, 0.8324, 0.6093], ["C", 0.0021, 0.3316, 0.6101], ["Si", 0.1665, 0.6666, 0.5668], ["Si", 0.3341, 1.0, 0.5666], ["Si", 0.1673, 0.1665, 0.5668], ["Si", 0.3335, 0.4993, 0.5667], ["Si", 0.5006, 0.8329, 0.5665], ["Si", 0.5007, 0.3326, 0.5669], ["Si", 0.6665, 0.6664, 0.5663], ["Si", 0.8338, 0.0004, 0.5665], ["Si", 0.6673, 0.1668, 0.5669], ["Si", 0.8343, 0.4994, 0.5665], ["Si", 0.0007, 0.8334, 0.5664], ["Si", 1.0, 0.3328, 0.5668], ["C", 0.1667, 0.5, 0.5522], ["C", 0.3333, 0.8333, 0.5522], ["C", 0.1667, 1.0, 0.5522], ["C", 0.3333, 0.3333, 0.5522], ["C", 0.5, 0.6667, 0.5522], ["C", 0.5, 0.1667, 0.5522], ["C", 0.6667, 0.5, 0.5522], ["C", 0.8333, 0.8333, 0.5522], ["C", 0.6667, 1.0, 0.5522], ["C", 0.8333, 0.3333, 0.5522], ["C", 0.0, 0.6667, 0.5522], ["C", 0.0, 0.1667, 0.5522], ["Si", 0.1667, 0.5, 0.5091], ["Si", 0.3333, 0.8333, 0.5091], ["Si", 0.1667, 1.0, 0.5091], ["Si", 0.3333, 0.3333, 0.5091], ["Si", 0.5, 0.6667, 0.5091], ["Si", 0.5, 0.1667, 0.5091], ["Si", 0.6667, 0.5, 0.5091], ["Si", 0.8333, 0.8333, 0.5091], ["Si", 0.6667, 1.0, 0.5091], ["Si", 0.8333, 0.3333, 0.5091], ["Si", 0.0, 0.6667, 0.5091], ["Si", 0.0, 0.1667, 0.5091], ["C", 0.1667, 0.6667, 0.4947], ["C", 0.3333, 0.0, 0.4947], ["C", 0.1667, 0.1667, 0.4947], ["C", 0.3333, 0.5, 0.4947], ["C", 0.5, 0.8333, 0.4947], ["C", 0.5, 0.3333, 0.4947], ["C", 0.6667, 0.6667, 0.4947], ["C", 0.8333, 0.0, 0.4947], ["C", 0.6667, 0.1667, 0.4947], ["C", 0.8333, 0.5, 0.4947], ["C", 0.0, 0.8333, 0.4947], ["C", 0.0, 0.3333, 0.4947], ["Si", 0.1667, 0.6667, 0.4518], ["Si", 0.3333, 0.0, 0.4518], ["Si", 0.1667, 0.1667, 0.4518], ["Si", 0.3333, 0.5, 0.4518], ["Si", 0.5, 0.8333, 0.4518], ["Si", 0.5, 0.3333, 0.4518], ["Si", 0.6667, 0.6667, 0.4518], ["Si", 0.8333, 0.0, 0.4518], ["Si", 0.6667, 0.1667, 0.4518], ["Si", 0.8333, 0.5, 0.4518], ["Si", 0.0, 0.8333, 0.4518], ["Si", 0.0, 0.3333, 0.4518], ["C", 1.0, 0.5, 0.4376], ["C", 0.1667, 0.8333, 0.4376], ["C", 0.0, 0.0, 0.4376], ["C", 0.1667, 0.3333, 0.4376], ["C", 0.3333, 0.6667, 0.4376], ["C", 0.3333, 0.1667, 0.4376], ["C", 0.5, 0.5, 0.4376], ["C", 0.6667, 0.8333, 0.4376], ["C", 0.5, 1.0, 0.4376], ["C", 0.6667, 0.3333, 0.4376], ["C", 0.8333, 0.6667, 0.4376], ["C", 0.8333, 0.1667, 0.4376], ["Si", 1.0, 0.5, 0.3945], ["Si", 0.1667, 0.8333, 0.3945], ["Si", 0.0, 0.0, 0.3945], ["Si", 0.1667, 0.3333, 0.3945], ["Si", 0.3333, 0.6667, 0.3945], ["Si", 0.3333, 0.1667, 0.3945], ["Si", 0.5, 0.5, 0.3945], ["Si", 0.6667, 0.8333, 0.3945], ["Si", 0.5, 1.0, 0.3945], ["Si", 0.6667, 0.3333, 0.3945], ["Si", 0.8333, 0.6667, 0.3945], ["Si", 0.8333, 0.1667, 0.3945], ["C", 0.1667, 0.6667, 0.3801], ["C", 0.3333, 0.0, 0.3801], ["C", 0.1667, 0.1667, 0.3801], ["C", 0.3333, 0.5, 0.3801], ["C", 0.5, 0.8333, 0.3801], ["C", 0.5, 0.3333, 0.3801], ["C", 0.6667, 0.6667, 0.3801], ["C", 0.8333, 0.0, 0.3801], ["C", 0.6667, 0.1667, 0.3801], ["C", 0.8333, 0.5, 0.3801], ["C", 0.0, 0.8333, 0.3801], ["C", 0.0, 0.3333, 0.3801], ["H", 0.1667, 0.6667, 0.3558], ["H", 0.3333, 0.0, 0.3558], ["H", 0.1667, 0.1667, 0.3558], ["H", 0.3333, 0.5, 0.3558], ["H", 0.5, 0.8333, 0.3558], ["H", 0.5, 0.3333, 0.3558], ["H", 0.6667, 0.6667, 0.3558], ["H", 0.8333, 0.0, 0.3558], ["H", 0.6667, 0.1667, 0.3558], ["H", 0.8333, 0.5, 0.3558], ["H", 0.0, 0.8333, 0.3558], ["H", 0.0, 0.3333, 0.3558], ["Si", 0.9971, 0.5016, 0.0011], ["Si", 0.1603, 0.837, 0.0001], ["Si", 0.9967, 0.0042, 0.0017], ["Si", 0.1641, 0.3352, 0.9997], ["Si", 0.3269, 0.6678, 0.9991], ["Si", 0.3316, 0.1678, 0.9978], ["Si", 0.4992, 0.5034, 0.9978], ["Si", 0.6651, 0.8335, 0.0009], ["Si", 0.4947, 0.9971, 0.0001], ["Si", 0.6607, 0.3324, 0.0002], ["Si", 0.831, 0.6666, 0.999], ["Si", 0.83, 0.1684, 0.0005], ["C", 0.1627, 0.6699, 0.0141], ["C", 0.3301, 0.0007, 0.0136], ["C", 0.1669, 0.1698, 0.0138], ["C", 0.3319, 0.5027, 0.013], ["C", 0.4962, 0.8317, 0.0139], ["C", 0.4962, 0.335, 0.0132], ["C", 0.6659, 0.6673, 0.0138], ["C", 0.8295, 0.0018, 0.0151], ["C", 0.6613, 0.166, 0.0141], ["C", 0.8295, 0.4996, 0.0139], ["C", 0.995, 0.8341, 0.0143], ["C", 0.9976, 0.3347, 0.0144], ["Si", 0.1662, 0.6674, 0.0572], ["Si", 0.3329, 0.0003, 0.0569], ["Si", 0.1676, 0.1678, 0.0569], ["Si", 0.3335, 0.5007, 0.0566], ["Si", 0.499, 0.8325, 0.0571], ["Si", 0.4989, 0.3336, 0.0566], ["Si", 0.6666, 0.6665, 0.057], ["Si", 0.8325, 0.0002, 0.0576], ["Si", 0.6654, 0.1663, 0.0572], ["Si", 0.8324, 0.4999, 0.0572], ["Si", 0.9988, 0.8329, 0.0573], ["Si", 0.9995, 0.3333, 0.0573], ["C", 0.1667, 0.5, 0.0715], ["C", 0.3333, 0.8333, 0.0715], ["C", 0.1667, 1.0, 0.0715], ["C", 0.3333, 0.3333, 0.0715], ["C", 0.5, 0.6667, 0.0715], ["C", 0.5, 0.1667, 0.0715], ["C", 0.6667, 0.5, 0.0715], ["C", 0.8333, 0.8333, 0.0715], ["C", 0.6667, 1.0, 0.0715], ["C", 0.8333, 0.3333, 0.0715], ["C", 0.0, 0.6667, 0.0715], ["C", 0.0, 0.1667, 0.0715], ["Si", 0.1667, 0.5, 0.1146], ["Si", 0.3333, 0.8333, 0.1146], ["Si", 0.1667, 1.0, 0.1146], ["Si", 0.3333, 0.3333, 0.1146], ["Si", 0.5, 0.6667, 0.1146], ["Si", 0.5, 0.1667, 0.1146], ["Si", 0.6667, 0.5, 0.1146], ["Si", 0.8333, 0.8333, 0.1146], ["Si", 0.6667, 1.0, 0.1146], ["Si", 0.8333, 0.3333, 0.1146], ["Si", 0.0, 0.6667, 0.1146], ["Si", 0.0, 0.1667, 0.1146], ["C", 0.1667, 0.6667, 0.129], ["C", 0.3333, 0.0, 0.129], ["C", 0.1667, 0.1667, 0.129], ["C", 0.3333, 0.5, 0.129], ["C", 0.5, 0.8333, 0.129], ["C", 0.5, 0.3333, 0.129], ["C", 0.6667, 0.6667, 0.129], ["C", 0.8333, 0.0, 0.129], ["C", 0.6667, 0.1667, 0.129], ["C", 0.8333, 0.5, 0.129], ["C", 0.0, 0.8333, 0.129], ["C", 0.0, 0.3333, 0.129], ["Si", 0.1667, 0.6667, 0.1719], ["Si", 0.3333, 0.0, 0.1719], ["Si", 0.1667, 0.1667, 0.1719], ["Si", 0.3333, 0.5, 0.1719], ["Si", 0.5, 0.8333, 0.1719], ["Si", 0.5, 0.3333, 0.1719], ["Si", 0.6667, 0.6667, 0.1719], ["Si", 0.8333, 0.0, 0.1719], ["Si", 0.6667, 0.1667, 0.1719], ["Si", 0.8333, 0.5, 0.1719], ["Si", 0.0, 0.8333, 0.1719], ["Si", 0.0, 0.3333, 0.1719], ["C", 1.0, 0.5, 0.1861], ["C", 0.1667, 0.8333, 0.1861], ["C", 0.0, 0.0, 0.1861], ["C", 0.1667, 0.3333, 0.1861], ["C", 0.3333, 0.6667, 0.1861], ["C", 0.3333, 0.1667, 0.1861], ["C", 0.5, 0.5, 0.1861], ["C", 0.6667, 0.8333, 0.1861], ["C", 0.5, 1.0, 0.1861], ["C", 0.6667, 0.3333, 0.1861], ["C", 0.8333, 0.6667, 0.1861], ["C", 0.8333, 0.1667, 0.1861], ["Si", 1.0, 0.5, 0.2292], ["Si", 0.1667, 0.8333, 0.2292], ["Si", 0.0, 0.0, 0.2292], ["Si", 0.1667, 0.3333, 0.2292], ["Si", 0.3333, 0.6667, 0.2292], ["Si", 0.3333, 0.1667, 0.2292], ["Si", 0.5, 0.5, 0.2292], ["Si", 0.6667, 0.8333, 0.2292], ["Si", 0.5, 1.0, 0.2292], ["Si", 0.6667, 0.3333, 0.2292], ["Si", 0.8333, 0.6667, 0.2292], ["Si", 0.8333, 0.1667, 0.2292], ["C", 0.1667, 0.6667, 0.2436], ["C", 0.3333, 0.0, 0.2436], ["C", 0.1667, 0.1667, 0.2436], ["C", 0.3333, 0.5, 0.2436], ["C", 0.5, 0.8333, 0.2436], ["C", 0.5, 0.3333, 0.2436], ["C", 0.6667, 0.6667, 0.2436], ["C", 0.8333, 0.0, 0.2436], ["C", 0.6667, 0.1667, 0.2436], ["C", 0.8333, 0.5, 0.2436], ["C", 0.0, 0.8333, 0.2436], ["C", 0.0, 0.3333, 0.2436], ["H", 0.1667, 0.6667, 0.2679], ["H", 0.3333, 0.0, 0.2679], ["H", 0.1667, 0.1667, 0.2679], ["H", 0.3333, 0.5, 0.2679], ["H", 0.5, 0.8333, 0.2679], ["H", 0.5, 0.3333, 0.2679], ["H", 0.6667, 0.6667, 0.2679], ["H", 0.8333, 0.0, 0.2679], ["H", 0.6667, 0.1667, 0.2679], ["H", 0.8333, 0.5, 0.2679], ["H", 0.0, 0.8333, 0.2679], ["H", 0.0, 0.3333, 0.2679], ["Zr", 0.9908, 0.6856, 0.7479], ["Zr", 0.2138, 0.5168, 0.6908], ["O", 0.1129, 0.835, 0.901], ["O", 0.3432, 0.4709, 0.7146], ["O", 0.3332, 0.6599, 0.6602], ["Zr", 0.7013, 0.8263, 0.7506], ["O", 0.3652, 0.47, 0.8446], ["O", 0.6836, 0.2966, 0.9053], ["O", 0.1618, 0.1193, 0.7125], ["O", 0.7664, 0.3613, 0.8493], ["Zr", 0.8349, 0.2581, 0.8756], ["Zr", 0.238, 0.0043, 0.6938], ["O", 0.2567, 0.4399, 0.8999], ["O", 0.8277, 0.968, 0.714], ["O", 0.2473, 0.6315, 0.8375], ["Zr", 0.5187, 0.4683, 0.7049], ["O", 0.8364, 0.8604, 0.9106], ["Zr", 0.6012, 0.9784, 0.8056], ["O", 0.9979, 0.9932, 0.6613], ["O", 0.6903, 0.6683, 0.7175], ["O", 0.9642, 0.4181, 0.9084], ["O", 0.1612, 0.3296, 0.6621], ["O", 0.8307, 0.658, 0.9608], ["Zr", 0.64, 0.9729, 0.6902], ["O", 0.888, 0.9118, 0.847], ["Zr", 0.2922, 0.8506, 0.9302], ["O", 0.2569, 0.6808, 0.9046], ["O", 0.1593, 0.3485, 0.9626], ["O", 0.1917, 0.6333, 0.7272], ["O", 0.8323, 0.6616, 0.6591], ["O", 0.6592, 0.3329, 0.9622], ["Zr", 0.6449, 0.43, 0.8687], ["O", 0.9943, 0.0112, 0.9651], ["Zr", 0.3714, 0.6349, 0.8746], ["O", 0.0238, 0.3358, 0.7144], ["Sc", 0.5613, 0.1666, 0.7463], ["O", 0.0188, 0.5608, 0.7839], ["O", 0.2548, 0.5005, 0.7762], ["O", 0.6877, 0.8421, 0.6611], ["O", 0.5432, 0.7898, 0.8418], ["O", 0.0244, 0.8194, 0.712], ["Zr", 0.8377, 0.3511, 0.6922], ["O", 0.8191, 0.1646, 0.9635], ["O", 0.4909, 0.9827, 0.9621], ["O", 0.6729, 0.5846, 0.8394], ["O", 0.0246, 0.2622, 0.8591], ["Sc", 0.4766, 0.2148, 0.9259], ["O", 0.6673, 0.8366, 0.9632], ["Zr", 0.3657, 0.8118, 0.7459], ["O", 0.1769, 0.8499, 0.6611], ["O", 0.5169, 0.7967, 0.7171], ["O", 0.8357, 0.162, 0.6633], ["O", 0.8594, 0.7441, 0.7689], ["Zr", 0.8217, 0.466, 0.9336], ["Sc", 0.6625, 0.6756, 0.934], ["Zr", 0.4, 0.6018, 0.8075], ["O", 0.9927, 0.755, 0.8273], ["O", 0.586, 0.673, 0.7838], ["O", 0.3899, 0.7928, 0.7927], ["O", 0.606, 0.9508, 0.76], ["Zr", 0.175, 0.7425, 0.812], ["Sc", 0.6756, 0.0065, 0.9406], ["O", 0.3376, 0.1637, 0.9607], ["O", 0.3393, 0.1562, 0.6618], ["O", 0.4374, 0.3027, 0.8853], ["O", 0.3885, 0.9906, 0.7243], ["Zr", 0.1555, 0.4873, 0.934], ["O", 0.6931, 0.343, 0.662], ["Sc", 0.0266, 0.1607, 0.6931], ["Sc", 0.7175, 0.8901, 0.8744], ["O", 0.7977, 0.9391, 0.7936], ["O", 0.5644, 0.1283, 0.7916], ["Zr", 0.1057, 0.9284, 0.8582], ["O", 0.3037, 0.6699, 0.9614], ["O", 0.5545, 0.7296, 0.9009], ["O", 0.7614, 0.0873, 0.8392], ["O", 0.7341, 0.5593, 0.9056], ["Zr", 0.0554, 0.4204, 0.7604], ["Zr", 0.8543, 0.8077, 0.688], ["O", 0.5374, 0.3191, 0.7277], ["O", 0.1884, 0.8243, 0.7679], ["Zr", 0.0291, 0.9355, 0.9281], ["O", 0.9784, 0.2469, 0.7864], ["O", 0.5087, 0.4937, 0.6608], ["O", 0.4165, 0.025, 0.9085], ["O", 0.5118, 0.9911, 0.6607], ["O", 0.8859, 0.4814, 0.7289], ["O", 0.1335, 0.0894, 0.8955], ["O", 0.5147, 0.5189, 0.9609], ["Zr", 0.8005, 0.7492, 0.8132], ["Zr", 0.2351, 0.2799, 0.8705], ["O", 0.0112, 0.4885, 0.6627], ["O", 0.737, 0.0611, 0.8978], ["O", 0.1507, 0.8471, 0.9621], ["O", 0.9964, 0.5052, 0.9632], ["O", 0.264, 0.9188, 0.8391], ["Zr", 0.9591, 0.1223, 0.8217], ["O", 0.1534, 0.1274, 0.8349], ["O", 0.6999, 0.1632, 0.7148]]}, "definitions": "The barrier for holes is the channel's valence edge less the insulator's, and that for electrons is the insulator's conduction edge less the channel's. By our own rule, the glass's valence edge passes over one filled level for every 20 anions, which in oxides usually puts it 0.2 to 0.7 eV under the highest, and with nitrogen can put it further. Its conduction edge passes over up to as many empty levels that are spread over fewer than ten atoms.", "run_times": ["r²SCAN and HSE06 on the channel's crystal (8 atoms): 8 s on 16 vCPUs (Intel Xeon).", "melt, quench and vibrations of the glass with PET-MAD, 6 runs (87 atoms): 1,671 to 1,768 s each on 4 vCPUs (AMD EPYC).", "r²SCAN relaxation of the glass in the DFT code, 6 runs (87 atoms): 64 to 250 s each on 16 vCPUs (AMD EPYC, Intel Xeon).", "levels of the glass in the DFT code, once with HSE06 and twice with dielectric-dependent PBE0, 6 runs (87 atoms): 143 to 413 s each on 16 vCPUs (AMD EPYC).", "melt and quench of the insulator on the channel with PET-MAD, 10 runs (267 atoms): 776 to 1,141 s each on 16 vCPUs (AMD EPYC, Intel Xeon).", "r²SCAN relaxation of the stack in the DFT code, 10 runs (363 atoms): 185 to 467 s each on 16 vCPUs (AMD EPYC, Intel Xeon)."]}